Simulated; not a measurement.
{"material": "amorphous SiO₂/largely crystalline HfO₂ with an oxide layer of 75% Ho and 25% Gd", "family": "dipole layers between amorphous silica and largely crystalline hafnia", "design": {"dopant": "Ho", "codopant": "Gd", "share": 25}, "added_cations_1e14_per_cm2": {"Gd": 1.81, "Ho": 5.44}, "method": "Learned potentials made this structure. NEP89 quenched the two films, and PET-MAD relaxed them, and then, with every mass set to 25 u, melted the middle of the stack at 5000 K, held it at 3200 K for 4.5 ps, cooled it to 1400 K in 9 ps and then to 100 K, and relaxed it. r²SCAN in VASP at 420 eV (PAW, Γ point, dipole correction) then relaxed it for up to 12 steps, towards 0.12 eV/Å. Atoms tagged 0 stayed where the potentials put them, and those tagged 2 moved as one body. A threshold shift is the vacuum step of a blank, which is the same stack with a layer of HfO₂, less this stack's. The learned potential is poor for open 4f shells, so it melted Y in place of Gd, and only the DFT relaxation tells the two apart. There Gd is trivalent, with its 4f electrons held in the core, so their levels are left out of the gap. The learned potential is poor for open 4f shells, so it melted Y in place of Ho, and only the DFT relaxation tells the two apart. There Ho is trivalent, with its 4f electrons held in the core, so their levels are left out of the gap. Our DFT code has no PAW file of Eu, Gd or Yb with 4f in the core, so VASP calculated these cells. The undoped ones are our DFT code's.", "check_against_measurements": "This method missed its check: for six elements, differences between mean shifts were 0.32 V off, where 0.25 was allowed and predicting no change gives 0.44. That supports a large change's direction, and not its size. The other quantities are unchecked. Measured with Gd alone, in other stacks: about −0.35 V from a cap of unknown dose, though +0.11 V without the gate's silicon overlayer (Caraveo-Frescas et al., Applied Physics Letters, 2012). No measured shift was compared for Ho.", "limits": "There is no silicon channel, gate metal or fixed charge, and the layer was put at the interface by hand. The potentials have no explicit long-range electrostatics. PET-MAD's energies favour large dipoles more than r²SCAN's do, so it probably exaggerates differences between layers. The slab's free faces can set its gap. The melt's height is fixed by an assumed volume for each oxide, which the added thickness mostly repeats.", "note": "This is one small glass. Its step scatters from glass to glass by 0.6 to 1.2 V, depending on the layer, so only the mean of many is a prediction. A state's shares are of its weight inside VASP's PAW spheres, and another division would give other shares.", "caution": "Some of these results are doubtful; see the notes after them.", "zero_of_the_shifts": "The blank only adds HfO₂ to HfO₂, which should shift nothing, yet its vacuum step lies 0.26 ± 0.05 V from that of the stack with no layer, for an unknown cause. So the zero of these shifts is unsure by about that much, and those from the blank were mostly more negative than the measured ones. This layer's mean shift is negative from the blank and positive from the stack with no layer, so the calculation doesn't show which way it moves a threshold.", "threshold_shift_of_all_cells_V": {"mean": -0.245, "standard_error": 0.076, "cells": 127, "mean_from_the_stack_with_no_layer": 0.015}, "r2SCAN": {"vacuum_step_hafnia_less_silica_eV": -2.014, "slab_gap_eV": 3.71, "highest_filled_state_shares": {"Si": 0.02, "O": 0.97, "Hf": 0.0, "Ho": 0.0, "Gd": 0.01}, "lowest_empty_state_shares": {"Si": 0.0, "O": 0.14, "Hf": 0.86, "Ho": 0.0, "Gd": 0.0}, "threshold_shift_V": -0.008, "largest_force_left_eV_per_angstrom": 0.117, "dopants": {"Gd": {"effective_coordination_number": 5.24, "oxygen_bond_angstrom": 2.299, "share_of_its_oxygens_on_Si": 0.62, "share_of_its_oxygens_on_Hf": 0.38}, "Ho": {"effective_coordination_number": 4.86, "oxygen_bond_angstrom": 2.246, "share_of_its_oxygens_on_Si": 0.67, "share_of_its_oxygens_on_Hf": 0.46}}, "Si_O_Si_bridges": 38, "oxygens_on_one_Si": 20, "O_O_bonds": 0}, "structure_from_the_learned_potentials": {"cell_angstrom": [10.5, 10.5, 29.0], "elements": "Si O Si O Si O Si Si O O O Si O Si O O O Si O O O O Si O Si O O O O Si O O O O O O Si Si Si Si Si O O O O O Si O O O O O O O O O Si O O O Si Si O O O Si O Si O O Si Si O O Hf Hf O O Hf O Hf O O O O Hf Hf O Hf O Hf O O Hf O O O O O Hf O Hf O O O O Hf O O O O Hf O O Hf O O Hf Hf O O Hf O Hf Hf O Hf O O O Hf O O O Hf O O O O O O Hf Hf O O O Ho Gd O O O Ho Gd O O O O O Ho Ho O Ho Ho O", "tags": "01010000111111011111110110011001001011101000011110000010000101001101001012122112212112211222111221112121111122121111221112221212122122122212122211111111111111111111", "positions_angstrom": [[3.743, 9.258, 7.2], [3.605, 1.49, 10.958], [0.996, 9.025, 6.359], [1.721, 10.43, 9.956], [5.669, 6.847, 7.366], [3.729, 0.395, 7.414], [1.188, 6.043, 6.04], [9.689, 3.949, 5.808], [9.766, 9.534, 17.846], [2.877, 6.903, 12.324], [1.096, 3.815, 12.298], [9.72, 1.841, 9.594], [1.441, 7.918, 10.408], [1.287, 3.696, 10.603], [6.398, 7.084, 8.792], [5.411, 3.358, 10.87], [3.046, 9.489, 11.914], [8.125, 6.025, 12.32], [0.412, 4.804, 9.856], [6.674, 0.398, 10.847], [8.696, 2.99, 10.038], [1.561, 1.012, 12.59], [3.985, 4.706, 6.161], [9.173, 0.485, 10.371], [2.449, 0.409, 11.33], [5.349, 4.508, 5.235], [6.988, 3.467, 7.069], [0.708, 2.264, 10.138], [0.778, 8.552, 12.912], [10.188, 5.199, 8.474], [9.614, 4.097, 7.435], [8.25, 7.042, 13.619], [8.946, 6.193, 8.758], [3.477, 3.138, 6.399], [5.737, 2.253, 13.763], [4.702, 2.614, 8.481], [7.69, 0.036, 9.678], [6.326, 0.939, 14.566], [4.184, 2.803, 10.059], [4.295, 1.884, 7.096], [10.063, 4.012, 13.042], [2.595, 9.152, 6.051], [4.532, 5.652, 7.411], [8.241, 4.316, 5.103], [0.747, 9.041, 7.97], [2.848, 3.78, 10.198], [3.612, 6.268, 13.625], [6.604, 6.001, 18.892], [7.626, 0.191, 13.871], [8.18, 1.117, 6.064], [0.695, 7.567, 5.692], [9.844, 1.242, 8.074], [0.072, 10.287, 5.871], [0.232, 5.026, 5.222], [7.17, 4.768, 12.656], [2.716, 5.594, 5.636], [6.854, 4.629, 5.917], [5.634, 1.477, 6.284], [7.288, 1.22, 8.475], [8.018, 8.946, 9.27], [9.772, 1.103, 6.422], [10.45, 9.798, 16.362], [5.046, 8.304, 6.864], [3.22, 8.6, 8.594], [7.804, 6.928, 11.015], [7.871, 7.294, 9.424], [6.85, 6.189, 6.427], [1.759, 8.978, 9.225], [0.929, 5.877, 7.65], [10.278, 2.436, 5.624], [2.02, 8.208, 11.912], [7.044, 1.832, 6.979], [4.541, 9.569, 18.005], [3.134, 3.0, 21.884], [6.908, 1.938, 17.913], [1.885, 6.492, 23.471], [5.989, 4.747, 23.895], [1.537, 2.521, 19.553], [3.293, 9.982, 19.56], [0.739, 4.743, 23.897], [1.886, 2.995, 23.471], [4.213, 1.182, 20.239], [8.384, 2.994, 21.885], [7.193, 0.276, 18.834], [9.639, 1.155, 20.189], [9.797, 8.242, 22.367], [7.136, 2.995, 23.471], [1.714, 5.989, 18.504], [3.439, 2.963, 19.682], [0.741, 8.243, 23.891], [4.548, 8.247, 22.366], [5.663, 9.996, 22.081], [4.357, 5.024, 16.01], [5.393, 4.859, 17.704], [1.838, 3.682, 15.394], [0.741, 1.245, 23.894], [8.383, 6.498, 21.884], [8.406, 3.1, 18.31], [4.077, 4.832, 20.173], [2.348, 5.271, 16.466], [3.182, 4.748, 23.843], [8.316, 6.492, 19.811], [0.411, 6.491, 22.081], [7.321, 8.326, 19.698], [4.267, 6.653, 18.069], [1.947, 8.411, 19.385], [5.841, 8.036, 18.355], [9.789, 8.08, 20.128], [0.414, 2.995, 22.081], [3.132, 9.994, 21.883], [9.23, 6.482, 18.067], [9.798, 4.743, 22.368], [5.378, 3.012, 18.552], [2.961, 1.394, 15.441], [1.763, 2.21, 16.937], [1.325, 8.892, 16.578], [8.433, 1.248, 23.842], [1.884, 9.993, 23.468], [0.465, 7.575, 18.122], [2.489, 0.571, 17.98], [3.045, 3.658, 17.75], [9.798, 1.245, 22.367], [5.99, 1.245, 23.896], [7.134, 6.496, 23.47], [8.721, 9.885, 19.686], [3.183, 8.245, 23.841], [3.134, 6.666, 19.761], [3.182, 1.247, 23.836], [0.219, 3.429, 17.542], [8.43, 4.746, 23.839], [4.548, 4.746, 22.368], [9.622, 4.824, 20.255], [8.433, 8.246, 23.843], [8.382, 9.996, 21.886], [10.106, 3.024, 19.496], [5.662, 2.995, 22.082], [3.133, 6.495, 21.884], [5.991, 8.248, 23.894], [9.647, 9.108, 15.115], [0.409, 9.994, 22.081], [6.922, 4.518, 16.406], [4.55, 1.245, 22.365], [7.136, 9.995, 23.472], [5.662, 6.497, 22.08], [2.486, 6.549, 14.8], [4.422, 8.258, 20.216], [2.85, 2.685, 13.652], [7.19, 2.47, 11.539], [9.617, 5.351, 12.172], [9.946, 4.671, 14.529], [9.353, 2.546, 13.016], [0.025, 7.058, 14.316], [9.191, 4.716, 16.661], [3.832, 4.653, 13.406], [5.261, 10.194, 14.808], [0.227, 0.826, 15.868], [0.466, 6.34, 16.359], [6.776, 1.49, 16.036], [6.674, 8.413, 14.506], [5.854, 4.509, 14.377], [6.552, 8.012, 16.564], [3.417, 9.959, 16.161], [9.943, 0.403, 13.528], [5.111, 6.858, 13.948]]}, "structure_after_r2SCAN": {"cell_angstrom": [10.5, 10.5, 29.0], "elements": "Si O Si O Si O Si Si O O O Si O Si O O O Si O O O O Si O Si O O O O Si O O O O O O Si Si Si Si Si O O O O O Si O O O O O O O O O Si O O O Si Si O O O Si O Si O O Si Si O O Hf Hf O O Hf O Hf O O O O Hf Hf O Hf O Hf O O Hf O O O O O Hf O Hf O O O O Hf O O O O Hf O O Hf O O Hf Hf O O Hf O Hf Hf O Hf O O O Hf O O O Hf O O O O O O Hf Hf O O O Ho Gd O O O Ho Gd O O O O O Ho Ho O Ho Ho O", "tags": "01010000111111011111110110011001001011101000011110000010000101001101001012122112212112211222111221112121111122121111221112221212122122122212122211111111111111111111", "positions_angstrom": [[3.743, 9.258, 7.2], [3.629, 1.531, 10.965], [0.996, 9.025, 6.359], [1.742, 10.431, 9.905], [5.669, 6.847, 7.366], [3.729, 0.395, 7.414], [1.188, 6.043, 6.04], [9.689, 3.949, 5.808], [10.023, 9.447, 17.557], [3.121, 6.84, 12.055], [1.242, 3.785, 12.187], [9.758, 1.883, 9.562], [1.458, 7.888, 10.351], [1.378, 3.693, 10.507], [6.398, 7.084, 8.792], [5.501, 3.318, 10.857], [3.197, 9.453, 11.744], [8.28, 5.984, 12.206], [0.482, 4.803, 9.809], [6.607, 0.286, 10.759], [8.783, 3.078, 9.967], [1.633, 0.941, 12.506], [3.985, 4.706, 6.161], [9.118, 0.575, 10.388], [2.525, 0.369, 11.253], [5.349, 4.508, 5.235], [6.988, 3.467, 7.069], [0.77, 2.263, 10.063], [1.04, 8.462, 12.843], [10.188, 5.199, 8.474], [9.614, 4.097, 7.435], [8.454, 6.987, 13.504], [8.946, 6.193, 8.758], [3.477, 3.138, 6.399], [5.886, 2.178, 13.586], [4.702, 2.614, 8.481], [7.681, 0.006, 9.63], [6.517, 0.826, 14.281], [4.254, 2.823, 10.046], [4.295, 1.884, 7.096], [10.217, 3.996, 12.897], [2.595, 9.152, 6.051], [4.532, 5.652, 7.411], [8.241, 4.316, 5.103], [0.747, 9.041, 7.97], [2.932, 3.801, 10.113], [3.82, 6.168, 13.357], [6.864, 5.841, 18.502], [7.793, 0.185, 13.468], [8.18, 1.117, 6.064], [0.695, 7.567, 5.692], [9.844, 1.242, 8.074], [0.072, 10.287, 5.871], [0.232, 5.026, 5.222], [7.352, 4.716, 12.54], [2.716, 5.594, 5.636], [6.854, 4.629, 5.917], [5.634, 1.477, 6.284], [7.288, 1.22, 8.475], [8.08, 8.948, 9.2], [9.772, 1.103, 6.422], [10.691, 9.773, 16.086], [5.046, 8.304, 6.864], [3.22, 8.6, 8.594], [7.854, 6.955, 10.983], [7.885, 7.303, 9.389], [6.85, 6.189, 6.427], [1.763, 8.968, 9.2], [0.929, 5.877, 7.65], [10.278, 2.436, 5.624], [2.208, 8.135, 11.782], [7.044, 1.832, 6.979], [4.797, 9.403, 17.594], [3.451, 2.862, 21.476], [7.168, 1.869, 17.558], [2.202, 6.354, 23.062], [6.306, 4.608, 23.486], [1.83, 2.372, 19.12], [3.602, 9.852, 19.166], [1.056, 4.605, 23.489], [2.203, 2.856, 23.062], [4.507, 1.029, 19.874], [8.701, 2.856, 21.477], [7.463, 0.243, 18.536], [9.966, 1.013, 19.824], [10.114, 8.104, 21.958], [7.453, 2.856, 23.063], [1.945, 5.898, 18.215], [3.73, 2.807, 19.325], [1.058, 8.105, 23.483], [4.865, 8.108, 21.958], [5.98, 9.858, 21.673], [4.566, 4.964, 15.725], [5.522, 4.686, 17.44], [2.056, 3.595, 15.118], [1.058, 1.107, 23.485], [8.7, 6.359, 21.476], [8.721, 2.929, 17.999], [4.38, 4.702, 19.763], [2.542, 5.195, 16.168], [3.499, 4.61, 23.435], [8.547, 6.391, 19.433], [0.728, 6.353, 21.673], [7.59, 8.205, 19.266], [4.503, 6.543, 17.725], [2.248, 8.311, 19.036], [6.09, 7.88, 17.959], [10.055, 7.966, 19.776], [0.73, 2.857, 21.672], [3.449, 9.856, 21.475], [9.463, 6.447, 17.722], [10.115, 4.604, 21.959], [5.61, 2.823, 18.259], [3.223, 1.341, 15.159], [2.02, 2.142, 16.652], [1.558, 8.851, 16.257], [8.75, 1.11, 23.434], [2.201, 9.855, 23.06], [0.721, 7.507, 17.824], [2.809, 0.482, 17.642], [3.35, 3.601, 17.434], [10.115, 1.107, 21.959], [6.307, 1.106, 23.488], [7.451, 6.357, 23.061], [8.96, 9.79, 19.323], [3.5, 8.107, 23.433], [3.399, 6.559, 19.394], [3.499, 1.108, 23.428], [0.511, 3.404, 17.24], [8.747, 4.608, 23.431], [4.865, 4.608, 21.959], [9.906, 4.711, 19.866], [8.75, 8.107, 23.435], [8.699, 9.858, 21.477], [10.39, 2.899, 19.155], [5.979, 2.857, 21.674], [3.45, 6.357, 21.476], [6.308, 8.109, 23.485], [9.84, 9.141, 14.853], [0.726, 9.856, 21.673], [7.046, 4.174, 16.194], [4.867, 1.106, 21.957], [7.453, 9.857, 23.064], [5.979, 6.359, 21.671], [2.704, 6.453, 14.532], [4.725, 8.126, 19.836], [3.041, 2.617, 13.401], [7.306, 2.356, 11.454], [9.766, 5.328, 12.018], [10.144, 4.675, 14.363], [9.499, 2.537, 12.9], [0.158, 7.057, 14.153], [9.346, 4.615, 16.43], [4.028, 4.558, 13.152], [5.454, 10.084, 14.502], [0.474, 0.822, 15.675], [0.737, 6.314, 16.106], [7.079, 1.26, 15.738], [6.794, 8.3, 14.16], [6.01, 4.366, 14.169], [6.806, 7.844, 16.186], [3.62, 9.889, 15.818], [10.034, 0.406, 13.315], [5.31, 6.774, 13.672]]}, "notes_on_the_results": {"known_limit": "Where our DFT code holds a lanthanide's 4f shell in the core, it uses pslibrary's PAW files with an added f projector. That projector was set by agreement with VASP, so a repeat in VASP isn't wholly independent. "}, "run_times": ["melt and quench of 2 cells with the learned potential PET-MAD, 64 runs (164 atoms): 2,476 to 5,236 s each on 4 vCPUs (AMD EPYC, Intel Xeon).", "r²SCAN relaxation in VASP, 128 runs (164 atoms): 1,748 to 6,874 s each on 16 vCPUs (AMD EPYC, Intel Xeon).", "HSE06 single point in VASP, 4 runs (164 atoms): 1,313 to 2,103 s each on 16 vCPUs (AMD EPYC, Intel Xeon)."]}